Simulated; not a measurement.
{"formula": "CdRhF6", "space_group": "R-3", "property": "dielectric response", "method": {"name": "r²SCAN finite displacements for the vibrations and the Born charges, by forces and Berry phases, and HSE06 perturbation theory for the electronic permittivity, at 0 K, in its magnetic order", "program": "dft", "known_error": "In our tests of this method on magnetic insulators in which HSE06 gave a value, most of them with a U, the electronic permittivity was typically 5% from the measured one (12 crystals, whose mean errors reached 10%), and the static one typically 7% (15, many measured at room temperature, whose mean errors reached 21%), but no tested crystal had a moment on a 4d or 5d metal."}, "notes": ["Perturbation theory here doesn't take r²SCAN with spin, so the electronic permittivity is HSE06's, on the same structure.", "The indices and the reflectance, at normal incidence, hold well below the gap and above the vibrations, and the polarisability is by Clausius and Mossotti's relation. A single permittivity is a mean over directions, and the single index and the reflectance follow from the mean electronic permittivity. The principal indices are listed lowest first, and the birefringence is their spread.", "Tensors have x along a and y in the plane of a and b, and a Born tensor is that of the atom at its site's listed position, with a row for each direction of the field.", "The listed frequencies are harmonic, at Γ and transverse, with each degenerate set given once. Stability away from Γ wasn't calculated.", "The remaining notes are on the crystal's structure and ground state.", "r²SCAN can choose the wrong magnetic order, or give one to a crystal that really has none."], "caution": "Some of these results are doubtful; see the notes after them.", "values": {"static_permittivity": 5.78, "electronic_permittivity": 2.73, "ionic_permittivity": 3.05, "refractive_index": 1.65, "principal_refractive_indices": [1.64, 1.64, 1.675], "birefringence": 0.035, "reflectance_below_the_gap": 0.06, "electronic_polarisability_Å3_per_formula_unit": 9.55, "static_permittivity_tensor": [[5.54, 0, 0], [0, 5.54, 0], [0, 0, 6.24]], "electronic_permittivity_tensor": [[2.69, 0, 0], [0, 2.69, 0], [0, 0, 2.8]], "born_charges_e": [{"site": "Cd", "mean": 2.75, "tensor": [[2.63, 0.41, 0], [-0.41, 2.63, 0], [0, 0, 2.99]]}, {"site": "Rh", "mean": 3.64, "tensor": [[3.59, -0.43, 0], [0.43, 3.59, 0], [0, 0, 3.74]]}, {"site": "F", "mean": -1.06, "tensor": [[-0.98, 0.51, -0.56], [0.5, -1.09, 0.57], [-0.56, 0.58, -1.12]]}], "infrared_active_frequencies_cm-1": [131, 138, 199, 256, 319, 340, 563, 570], "permittivity_that_each_adds": [1.2, 0.75, 0.02, 0.03, 0.06, 0.11, 0.56, 0.31], "other_optical_frequencies_cm-1": [118, 200, 247, 248, 358, 605], "highest_polar_longitudinal_frequency_cm-1": 663}, "structure": {"cell": {"a": 5.123, "c": 14.452}, "sites": [["Cd", "3a", 0, 0, 0], ["Rh", "3b", 0, 0, 0.5], ["F", "18f", 0.0091, 0.3073, 0.4222]], "relaxed_in": "r²SCAN", "starting_structure": "a calculated one from the Materials Project"}, "ground_state": {"method": "r²SCAN", "program": "dft", "energy_above_hull_meV_per_atom": 0, "magnetic_order": "ferromagnetic", "kind_of_order_is_decided_in_this_method": false}, "notes_on_the_results": {"notes": ["Of the 3.05 that the ions add to the mean permittivity, 1.20 comes from the vibration at 131 cm⁻¹ (kinetic energy 48% Cd and 42% F), 0.75 from that at 138 cm⁻¹ (55% Cd and 37% F) and 0.56 from that at 563 cm⁻¹ (72% F and 28% Rh). The polar vibrations' mean frequency, weighted by what each adds and taken over inverse squares, is 163 cm⁻¹.", "The lowest optical vibration's kinetic energy is 100% F, and the highest one's 100% F.", "Where the gap without exact exchange is narrow or closed, as it is here, HSE06's electronic permittivity can be far off.", "The structure's symmetry forbids piezoelectricity.", "For comparison, the crystal was relaxed again and calculated wholly in PBEsol, with a U of 3.5 eV on Rh. Its volume there is 1.6% larger. Its gap on the k-mesh is then 1.05 eV. That gives a mean electronic permittivity of 3.16 and a static one of 6.31, with the lowest vibration at 110 cm⁻¹. That relaxation, and any run in PBEsol with phonons or Berry phases, count in this record's times, but not in its values.", "The remaining notes are on the crystal's structure and ground state.", "The magnetic order is undecided, since the lowest states are too close to rank with confidence.", "The gap depends on the order: in r²SCAN and on the same k-points, another state, with opposed spins and no net moment, has a gap that is 0.07 eV wider.", "Without a U, the gap in r²SCAN of a compound with moments on an open d shell can be several times too narrow.", "The ground state leaves out spin–orbit coupling, which is strong on Rh, and can change or remove the moments, and with them the order and any gap."]}, "run_times": {"this_property": ["r²SCAN finite-difference Γ-point phonons with their ground state (8 atoms, 432 k-points, spin-polarised): 2.6 min on 16 vCPUs (AMD EPYC).", "r²SCAN single point with Berry-phase polarisation, 9 runs (8 atoms, 8×8×8 k-mesh, spin-polarised): 8 to 43 s each on 16 vCPUs, summing to 3.4 min.", "HSE06 single point (8 atoms, 81 k-points, spin-polarised): 17 s on 16 vCPUs (AMD EPYC).", "HSE06 DFPT permittivity and Born charges with their ground state (8 atoms, 81 k-points, spin-polarised): 7.9 min on 16 vCPUs (AMD EPYC).", "PBEsol+U single point, 5 runs (8 atoms, spin-polarised): from 7 s (98 k-points) to 20 s (7×7×7 k-mesh) on 4 vCPUs (AMD EPYC), summing to 51 s.", "PBEsol+U search for the lowest filling of the orbitals, 2 runs (8 atoms, 25 k-points, spin-polarised, light settings): 3 to 15 s each on 4 vCPUs (AMD EPYC).", "PBEsol+U relaxation (8 atoms, 98 k-points, spin-polarised, 5 steps): 12 s on 4 vCPUs (AMD EPYC).", "PBEsol+U single point with band energies, 3 runs (8 atoms, 7×7×7 k-mesh, spin-polarised): from 13 s (bands at 15 k-points) to 21 s (bands at 91 k-points) on 4 vCPUs (AMD EPYC), summing to 51 s.", "PBEsol+U DFPT Γ-point phonons, permittivity and Born charges with their ground state (8 atoms, 6×6×6 k-mesh, further k-points of its own for the field's response, spin-polarised): 44 s on 16 vCPUs (AMD EPYC).", "Together these used 4.1 vCPU-hours."]}}